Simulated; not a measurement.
{"formula": "TaWO5", "space_group": "C2/c", "property": "phonon spectrum", "method": {"name": "harmonic phonons by finite displacements in r²SCAN+U", "program": "Our DFT code for the forces and phonopy 4.13 for the interpolation, with our own scripts for the force constants and sums", "known_error": "In our tests of r²SCAN, 11 of 136 crystals with a measured structure had an imaginary mode, and in 7 crystals whose lowest mode was at 20i to 73i cm⁻¹, VASP's lay within 9 cm⁻¹ of it."}, "notes": ["The force constants are from frozen waves at 10 distinct wavevectors, on a superlattice that is at least 12 Å across.", "The LO–TO splitting is from Born charges and ε∞ found by perturbation theory in our DFT code with PBEsol+U, on the crystal as relaxed in PBEsol+U, with a U of 6.2 eV on W, so the longitudinal modes and the highest frequency are less sure than the rest.", "The zone's boundary is listed only where a wave doubles the cell.", "The dispersion's lines are in the reciprocal axes of the conventional cell, and run from Γ up to the wave that doubles the primitive cell. A point with * is interpolated, which is least sure for the lowest branches, and can make a real mode imaginary. At ζ = 0 the longitudinal modes have their shift for that direction.", "A negative frequency is an imaginary one.", "Wavevectors q are in the reciprocal axes of the conventional cell.", "The values leave out spin–orbit coupling.", "The remaining notes are on the crystal's structure and ground state.", "The gap in r²SCAN+U may be too narrow, but a U on Mo or W can also open a gap in a crystal that is really a metal.", "The magnetic orders were compared without spin–orbit coupling, which is strong on W, and can change which is lowest.", "r²SCAN+U can choose the wrong magnetic order, or give one to a crystal that really has none.", "A U can give moments to a compound with one d electron that really has none, as it does the metal SrVO₃, and VO₂, whose ions really pair."], "caution": "Some of these results are doubtful; see the notes after them.", "values": {"has_imaginary_modes": true, "most_imaginary_frequency_cm-1": -79, "most_imaginary_at": "Γ", "highest_frequency_cm-1": 1003, "optical_frequencies_at_gamma_cm-1": [-79, 95, 107, 117, 135, 146, 148, 149, 167, 178, 188, 211, 211, 214, 235, 247, 286, 289, 294, 303, 349, 352, 357, 386, 403, 416, 446, 511, 539, 544, 572, 590, 675, 691, 697, 704, 867, 927, 956], "frequencies_at_zone_boundary_cm-1": {"q = (1, 0, 0)": [-47, 47, 48, 84, 104, 116, 141, 147, 165, 190, 200, 203, 206, 212, 214, 222, 248, 277, 297, 303, 309, 321, 332, 344, 355, 360, 379, 394, 410, 422, 497, 520, 540, 592, 616, 682, 700, 711, 823, 862, 923, 1003], "q = (1/2, 1/2, 0)": [-47, 26, 82, 83, 98, 122, 150, 158, 162, 182, 187, 198, 217, 219, 225, 233, 245, 265, 271, 277, 292, 295, 310, 327, 335, 388, 399, 414, 428, 428, 516, 542, 544, 620, 638, 643, 685, 738, 805, 917, 918, 966], "q = (1, 0, 1/2)": [8, 8, 99, 99, 104, 104, 150, 150, 171, 171, 186, 186, 219, 219, 256, 256, 272, 272, 296, 296, 299, 299, 333, 333, 345, 345, 401, 401, 414, 414, 516, 516, 563, 563, 631, 631, 712, 712, 854, 854, 965, 965], "q = (0, 0, 1/2)": [27, 27, 97, 97, 107, 107, 140, 140, 150, 150, 155, 155, 196, 196, 210, 210, 236, 236, 262, 262, 278, 278, 353, 353, 385, 385, 398, 398, 422, 422, 522, 522, 564, 564, 678, 678, 709, 709, 837, 837, 946, 946], "q = (1/2, 1/2, 1/2)": [37, 60, 91, 100, 102, 105, 143, 156, 166, 169, 192, 198, 208, 210, 220, 233, 237, 259, 268, 284, 287, 300, 312, 338, 344, 363, 399, 419, 431, 433, 522, 527, 572, 599, 644, 650, 712, 714, 775, 890, 926, 973]}, "dispersion_cm-1": {"(ζ, 0, 0)": {"ζ = 0": [0, 0, 0, 95, 107, 117, 135, 146, 148, 149, 167, 178, 186, 211, 211, 212, 235, 247, 285, 289, 294, 302, 342, 352, 357, 386, 393, 403, 416, 446, 511, 539, 552, 590, 675, 691, 697, 704, 867, 927, 943, 956], "ζ = 1/2": [-46, 40, 44, 96, 102, 122, 136, 142, 146, 166, 183, 188, 202, 221, 239, 246, 256, 259, 261, 275, 295, 304, 312, 325, 378, 382, 395, 401, 417, 428, 504, 520, 541, 548, 661, 667, 698, 707, 831, 893, 962, 987], "ζ = 1": [-47, 47, 48, 84, 104, 116, 141, 147, 165, 190, 200, 203, 206, 212, 214, 222, 248, 277, 297, 303, 309, 321, 332, 344, 355, 360, 379, 394, 410, 422, 497, 520, 540, 592, 616, 682, 700, 711, 823, 862, 923, 1003]}, "(0, ζ, 0)": {"ζ = 0": [-79, 0, 0, 0, 95, 107, 117, 135, 146, 148, 154, 178, 188, 203, 211, 214, 221, 245, 286, 286, 294, 303, 324, 349, 352, 357, 386, 404, 416, 446, 539, 544, 572, 582, 675, 691, 697, 704, 723, 898, 927, 956], "ζ = 1/2": [-41, 26, 82, 96, 121, 143, 158, 159, 166, 173, 182, 182, 201, 203, 217, 236, 242, 257, 275, 285, 289, 296, 320, 322, 331, 374, 395, 401, 431, 435, 534, 547, 585, 619, 633, 642, 689, 738, 765, 891, 910, 979], "ζ = 1": [-47, 47, 48, 84, 104, 116, 141, 147, 165, 190, 200, 203, 206, 212, 214, 222, 248, 277, 297, 303, 309, 321, 332, 344, 355, 360, 379, 394, 410, 422, 497, 520, 540, 592, 616, 682, 700, 711, 823, 862, 923, 1003]}, "(0, 0, ζ)": {"ζ = 0": [0, 0, 0, 89, 95, 117, 135, 135, 146, 149, 151, 167, 178, 204, 211, 211, 235, 247, 260, 289, 294, 300, 335, 352, 357, 383, 386, 403, 416, 446, 511, 539, 549, 590, 675, 691, 692, 704, 799, 867, 927, 956], "ζ = 1/4*": [16, 46, 65, 76, 103, 110, 132, 137, 138, 152, 169, 176, 181, 188, 201, 228, 236, 250, 255, 270, 282, 292, 340, 358, 375, 385, 388, 399, 416, 439, 514, 531, 555, 577, 677, 683, 702, 707, 812, 857, 936, 952], "ζ = 3/8*": [-18, 51, 81, 83, 113, 118, 124, 141, 148, 153, 159, 163, 192, 193, 201, 221, 234, 244, 259, 263, 277, 284, 346, 358, 380, 387, 396, 397, 416, 431, 518, 526, 559, 570, 677, 680, 706, 709, 825, 848, 942, 949], "ζ = 1/2": [27, 27, 97, 97, 107, 107, 140, 140, 150, 150, 155, 155, 196, 196, 210, 210, 236, 236, 262, 262, 278, 278, 353, 353, 385, 385, 398, 398, 422, 422, 522, 522, 564, 564, 678, 678, 709, 709, 837, 837, 946, 946]}}, "density_of_states": {"bin_width_cm-1": 100, "percent_of_modes": [8, 19, 22, 13, 7, 9, 7, 4, 4, 5, 0], "percent_imaginary": 1.1}, "mean_frequency_cm-1": null, "zero_point_energy_meV_per_atom": null, "vibrational_entropy_J_per_K_mol_atoms": null, "isochoric_heat_capacity_J_per_K_mol_atoms": null}, "structure": {"cell": {"a": 8.41, "b": 6.267, "c": 7.117, "beta": 114.77}, "sites": [["Ta", "4e", 0, 0.4714, 0.25], ["W", "4a", 0, 0, 0], ["O", "4e", 0, 0.1437, 0.25], ["O", "8f", 0.0148, 0.3159, 0.9545], ["O", "8f", 0.244, 0.0287, 0.6309]], "relaxed_in": "r²SCAN+U (U = 3 eV on W)", "starting_structure": "a calculated one from the Alexandria database"}, "ground_state": {"method": "r²SCAN+U", "program": "our DFT code", "energy_above_hull_meV_per_atom": 29, "magnetic_order": "antiferromagnetic"}, "notes_on_the_results": {"notes": ["There are imaginary modes at 6 of the 10 wavevectors that were calculated. The lowest calculated mode is 79i cm⁻¹ at Γ. It has 79% of its kinetic energy on O and 17% on Ta. O moves furthest. So the crystal would distort at 0 K, unless zero-point motion prevents it. Heat can make such a structure stable, which harmonic phonons can't show.", "The optical frequencies at Γ are without the shift of the longitudinal modes, which takes none above the highest.", "The sums over the modes don't count as values, since they need every mode to be real. With every imaginary mode, which is 1.1% of all, taken as a real one of the same size, the sums over the zone give a mean frequency of 370 cm⁻¹, a zero-point energy of 68.8 meV per atom, and at 298 K an entropy of 20.9 and a heat capacity of 18.8 J/(K·mol of atoms). The lowest gap in the spectrum runs from 446 to 497 cm⁻¹.", "The forces are those of its calculated antiferromagnetic order at 0 K."]}, "run_times": {"this_property": ["Our DFT code, r²SCAN+U single point, 153 runs (spin-polarised): from 36 s (28 atoms, 96 k-points) to 3.5 min (56 atoms, 48 k-points) on 16 vCPUs, summing to 4.0 h.", "Our DFT code, PBEsol+U single point, 2 runs (28 atoms, 30 k-points, spin-polarised): 15 to 23 s each on 4 vCPUs (AMD EPYC).", "Our DFT code, PBEsol+U single point (28 atoms, 120 k-points, spin-polarised): 21 s on 16 vCPUs (AMD EPYC).", "Our DFT code, PBEsol+U search for the lowest filling of the orbitals (28 atoms, 8 k-points, spin-polarised, light settings): 68 s on 4 vCPUs (AMD EPYC).", "Our DFT code, PBEsol+U relaxation (28 atoms, 30 k-points, spin-polarised, 7 steps): 17 s on 16 vCPUs (AMD EPYC).", "Our DFT code, PBEsol+U single point with band energies, 2 runs (28 atoms, 120 k-points, spin-polarised): 22 s (bands at 37 k-points) and 32 s (bands at 75 k-points) on 16 vCPUs (AMD EPYC).", "Our DFT code, PBEsol+U DFPT permittivity and Born charges with their ground state (28 atoms, 48 k-points, 256-point k-mesh for the field's response in a reduced basis, spin-polarised): 8.4 min on 16 vCPUs (AMD EPYC).", "phonopy, phonon spectrum and thermal properties from given force constants (14 atoms): 5 s on 4 vCPUs (AMD EPYC).", "phonopy, phonon density of states from given force constants (14 atoms): 3 s on 4 vCPUs (AMD EPYC).", "phonopy, phonon dispersion from given force constants (14 atoms): 2 s on 4 vCPUs (AMD EPYC).", "Together these used 67 vCPU-hours."]}}